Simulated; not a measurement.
{"step": "O–H + H′₂ → O–H′ + HH′", "site": "a dangling bond on O, backed by one Si", "place": "3.8 Å into the amorphous SiO₂ from interface 1, Si(001) under SiO₂", "stack": "SiO₂ on Si(001)", "series": ["the step X–H + H′₂ → X–H′ + HH′ (X is the site's own atom), at the dangling bonds in a stack of SiO₂ on Si(001)"], "model": "The clean cell has 258 atoms and is 12.2 × 12.2 Å in the plane. It repeats 18 Å of Si and 12 Å of amorphous SiO₂, with no vacuum. In the plane the Si has r²SCAN's lattice constant (a = 5.444 Å). The film is one small, fully bonded network of about 2.3 g/cm³, which stands in for the glass. The channel's atoms with one, two and three bonds to O number 2, 6 and 2 at interface 1, and 4, 5 and 2 at interface 2. The cell is one of 48 networks that were annealed by switching bonds under a model of springs, with six H atoms on chosen sorts of site. The learned potential PET-MAD relaxed the lowest, and r²SCAN chose among eight for a low energy, a clean gap, a small field in the channel and a usual density. The cell was aged until 47 anneals and pushes with PET-MAD proposed nothing that r²SCAN put 0.01 eV lower. r²SCAN then relaxed its atoms and its period. A real interface has many local structures, and this is only one.", "method": "Plane-wave PAW DFT in our DFT code, with waves that fade out about a cutoff of 510 eV and end at 561, the one k-point (¼, ¼, ¼) and 0.01 eV of Gaussian smearing. A model of springs sketched routes for this step, with its possible partners and the sides from which they meet. A learned potential followed those, and proposed 2 routes. The meta-GGA r²SCAN took a single point at each one's top, and relaxed the ends of each, with all atoms free in a fixed lattice. It ran a climbing-image nudged elastic band of five inner images on 2 of them, and the one with about the lowest top is given, with a preference for the named bonds and for low ends. The screened hybrid HSE06 then relaxed that route's ends and band again. The values in the double range-separated hybrid HISS are single points on HSE06's structures. The values in r²SCAN+rVV10 and the GGA RPBE are single points on r²SCAN's structures. The periodic images of each stage's fitted dipole are removed by this study's own model of layered dielectrics. Every functional's start, top and end were solved with a search for lower electronic states. This is one step at one site of one model, and another mechanism can be lower. The energies have no vibrations, tunnelling or temperature.", "known_errors": "Against 10 measured activation energies of H₂'s reaction with dangling bonds and of the H's loss, with zero-point terms, HSE06 was 0.35 eV off on average (16% of their size). That missed our marks, but beat predicting no change between like cases. The others' mean misses were: HISS 0.36 eV (17%), r²SCAN 0.39 eV (18%). At the Si and Ge of a channel, its barriers counted from H₂ in the gas were on average 0.33 eV too low (21%), and its energies to free an H atom 0.48 eV too high (18%). Some of the measured barriers count from H₂ dissolved in the oxide, which could move that first error by 0.1 eV (6%) either way. Those are all in Si, SiGe, SiC or SiO₂, and no other material's, passivant's or step's energy was checked. In 162 cases drawn at random, a wider search from another seed found a top over 0.1 eV lower in r²SCAN for 11, by up to 1.05 eV (65% of its barrier). In 124 cases, VASP's r²SCAN barrier on the same structures differed by 0.01 eV on average (0.9%).", "notes": ["In r²SCAN another route's start, with the reactants placed otherwise, lies 0.10 eV under this one's, so the barrier from there is that much higher."], "conventions": "The reaction energy is the end's less the start's. Each is this route's own local minimum, with the reactants or the products side by side, and their lowest form can lie well under it. Atoms keep their numbers in the clean stack, but for added ones and the site's own H, which follow those, and z runs across the layers. Each near atom is given in one periodic image, so a bond may cross the cell's edge. An IAO charge is an atom's charge in our DFT code's intrinsic atomic orbitals.", "bonds_in_HSE06": {"broken": ["O140–H259", "H260–H261"], "formed": ["O140–H260", "H259–H261"]}, "barrier_eV": {"HSE06": 2.79, "HISS": 3.01, "r²SCAN": 2.73, "r²SCAN+rVV10": 2.72, "RPBE": 2.6}, "reverse_barrier_eV": {"HSE06": 2.88, "HISS": 3.08, "r²SCAN": 2.8, "r²SCAN+rVV10": 2.78, "RPBE": 2.79}, "reaction_energy_eV": {"HSE06": -0.09, "HISS": -0.07, "r²SCAN": -0.07, "r²SCAN+rVV10": -0.06, "RPBE": -0.19}, "eV over the neutral passivated site alone and H₂ in the gas": {"start": {"HSE06": 0.14, "HISS": 0.11, "r²SCAN": 0.08, "r²SCAN+rVV10": -0.02, "RPBE": 0.31}, "top": {"HSE06": 2.93, "HISS": 3.11, "r²SCAN": 2.81, "r²SCAN+rVV10": 2.7, "RPBE": 2.91}, "end": {"HSE06": 0.04, "HISS": 0.03, "r²SCAN": 0.0, "r²SCAN+rVV10": -0.08, "RPBE": 0.12}}, "agreement_of_the_functionals": {"spread_of_the_barrier": "0.41 eV, or 15% of HSE06's barrier", "all_give_the_reaction_energy_one_sign": true}, "paths": {"HSE06": {"distance_along_it_angstrom": [0.0, 1.53, 2.82, 4.35, 6.05, 8.14, 9.94], "uncorrected_energy_eV": [0.0, 0.03, 0.0, 2.79, 0.0, -0.05, -0.09], "lengths_angstrom": {"O140–H259": [0.96, 0.96, 0.96, 1.39, 2.29, 2.7, 3.18], "O140–H260": [2.97, 2.73, 2.7, 1.39, 0.96, 0.96, 0.96], "H259–H261": [2.55, 1.73, 1.98, 0.97, 0.74, 0.74, 0.74], "H260–H261": [0.74, 0.74, 0.75, 0.97, 2.84, 3.02, 2.87]}}, "r²SCAN": {"distance_along_it_angstrom": [0.0, 1.7, 3.21, 4.71, 5.96, 7.77, 9.48], "uncorrected_energy_eV": [0.0, 0.05, 2.73, 0.04, 0.04, -0.03, -0.07], "lengths_angstrom": {"O140–H259": [0.96, 0.96, 1.4, 2.7, 2.7, 2.89, 3.24], "O140–H260": [2.98, 2.7, 1.4, 0.96, 0.96, 0.96, 0.96], "H259–H261": [2.58, 1.74, 0.97, 0.74, 0.74, 0.74, 0.74], "H260–H261": [0.74, 0.74, 0.97, 1.78, 1.82, 2.32, 3.03]}}}, "hydrogen's_vibrations_in_r²SCAN": {"moving_atoms_with_all_others_held": ["H259", "H260", "H261"], "harmonic_modes_per_cm": {"start": [156, 165, 252, 297, 370, 438, 780, 3747, 4423], "top": ["2466i", 89, 318, 499, 930, 1215, 1579, 2414, 2674], "end": [91, 167, 206, 234, 264, 300, 768, 3750, 4412]}, "zero_point_energy_to_add_eV": {"barrier": {"H": -0.056, "D": -0.04}, "reverse_barrier": {"H": -0.029, "D": -0.021}, "reaction_energy": {"H": -0.027, "D": -0.019}}}, "rates": {"about": "Estimates as (kT/h) exp(−barrier/kT), with any zero-point term above, and with no entropy or tunnelling. They are for atoms that already lie as at that end, so the supply of a reactant isn't in them. A barrier under 0.15 eV has none, nor has a path with no top between its ends, or an end that is held or that lies over a dip. The isotope ratio is from the harmonic partition functions of the modes above. An error of 0.1 eV is a factor of 18 at 125 °C, and of 6 at 400 °C.", "forward at 125 °C": {"log10_per_second": {"HSE06": -21.7, "HISS": -24.5, "r²SCAN": -20.9, "r²SCAN+rVV10": -20.8, "RPBE": -19.3}, "spread_in_decades": 5.2, "rate_over_that_with_D_for_every_moving_H": 3.1}, "forward at 400 °C": {"log10_per_second": {"HSE06": -7.3, "HISS": -9.0, "r²SCAN": -6.9, "r²SCAN+rVV10": -6.8, "RPBE": -5.9}, "spread_in_decades": 3.1, "rate_over_that_with_D_for_every_moving_H": 2.5}, "reverse at 125 °C": {"log10_per_second": {"HSE06": -23.2, "HISS": -25.7, "r²SCAN": -22.2, "r²SCAN+rVV10": -21.9, "RPBE": -22.0}, "spread_in_decades": 3.8, "rate_over_that_with_D_for_every_moving_H": 2.9}, "reverse at 400 °C": {"log10_per_second": {"HSE06": -8.2, "HISS": -9.7, "r²SCAN": -7.6, "r²SCAN+rVV10": -7.4, "RPBE": -7.5}, "spread_in_decades": 2.3, "rate_over_that_with_D_for_every_moving_H": 2.5}}, "electrons_in_HSE06": {"gap of Si, eV": 1.13, "start": {"iao_charges": {"H259": 0.42, "H260": -0.02, "H261": 0.0, "O140": -0.84}}, "top": {"iao_charges": {"H259": 0.31, "H260": 0.3, "H261": -0.04, "O140": -0.93}, "localised orbitals over the valence edge of Si": [{"eV": -3.18, "spin": "both", "filling": 1.0, "largest_shares": {"O140": 0.35, "H261": 0.1}}]}, "end": {"iao_charges": {"H259": 0.0, "H260": 0.42, "H261": 0.0, "O140": -0.85}}}, "ends_in_HSE06": {"start": [{"atom": "H259", "bonds_angstrom": {"O140": 0.956}}, {"atom": "H260", "bonds_angstrom": {"H261": 0.743}}, {"atom": "H261", "bonds_angstrom": {"H260": 0.743}}, {"atom": "O140", "bonds_angstrom": {"H259": 0.956, "Si165": 1.612}, "bond_angles_degrees": [119.5]}], "end": [{"atom": "H259", "bonds_angstrom": {"H261": 0.745}}, {"atom": "H260", "bonds_angstrom": {"O140": 0.957}}, {"atom": "H261", "bonds_angstrom": {"H259": 0.745}}, {"atom": "O140", "bonds_angstrom": {"H260": 0.957, "Si165": 1.613}, "bond_angles_degrees": [119.9]}]}, "near_atoms_in_HSE06_angstrom": {"start": {"H261": [0.39, -0.49, 0.54], "H259": [0.46, -1.4, -1.84], "H260": [0.36, 0.19, 0.82], "O140": [0.24, -2.02, -1.16], "H139": [0.54, 1.12, -2.39], "O249": [0.09, 2.17, 1.98], "O223": [-2.52, -0.72, 1.21], "O241": [2.62, 0.21, -1.33], "Si138": [1.88, 1.51, -1.94], "O177": [1.76, 2.63, -0.78], "Si165": [-1.05, -2.98, -1.34], "O243": [-2.42, -2.21, -0.96], "O192": [3.42, -0.47, 1.16], "Si168": [-1.38, 2.29, 2.63], "O237": [0.66, -1.37, 3.5], "Si152": [-3.38, -1.65, 0.2], "O212": [-0.47, -3.24, 2.02], "O246": [-2.48, 2.55, 1.48], "Si147": [1.48, 2.42, 2.78], "O252": [3.44, -2.2, -0.84], "O200": [-0.85, -4.24, -0.36], "O225": [-1.19, -3.53, -2.84], "O230": [-4.57, -0.88, -0.54], "O213": [-3.19, 3.16, -1.88], "O251": [2.14, -3.24, -2.94], "Si149": [3.08, -3.54, -1.65], "O183": [1.48, -1.47, -4.87], "O199": [-5.05, 1.25, -1.89], "Si162": [-4.66, 2.71, -1.36]}, "top, those over 0.1 Å from the start": {"H261": [0.0, 0.0, 0.0], "H259": [0.09, -0.96, 0.01], "H260": [-0.01, -0.52, -0.82], "O140": [0.15, -1.88, -1.03], "O225": [-1.12, -3.44, -2.83]}, "end, those over 0.1 Å from the start": {"H261": [-1.8, 0.76, -1.64], "H259": [-1.59, 0.68, -0.93], "H260": [0.31, -1.17, -1.61], "O140": [0.19, -1.95, -1.05]}}, "other_routes_in_r²SCAN": ["Its top lies 0.19 eV over the given one's."], "run_times": ["r²SCAN relaxation in our DFT code (258 atoms): 66 s on 16 vCPUs (AMD EPYC).", "r²SCAN single point with a search for lower states in our DFT code, 4 runs (258 to 260 atoms): 119 to 231 s each on 16 vCPUs (AMD EPYC, Intel Xeon).", "sketches of the reaction's routes from a model of springs: 4 s on 2 vCPUs (AMD EPYC).", "searches for saddles and their ends with a learned potential, and not DFT (260 atoms): 92 s on one shared H100.", "r²SCAN single point in our DFT code, 2 runs (260 atoms): 42 to 76 s each on 16 vCPUs (AMD EPYC, Intel Xeon).", "r²SCAN relaxation of a reaction's end in our DFT code, 4 runs (260 atoms): 139 to 886 s each on 16 vCPUs (Intel Xeon).", "r²SCAN elastic band in our DFT code, 2 runs (260 atoms): 1,957 to 2,028 s each on 16 vCPUs (Intel Xeon).", "HSE06 relaxation in our DFT code (258 atoms): 20 s on one H100.", "HSE06 single point with a search for lower states in our DFT code (258 atoms): 34 s on one H200.", "HSE06 relaxation of a reaction's end in our DFT code, 2 runs (260 atoms): 834 to 1,015 s each on 16 vCPUs (Intel Xeon).", "HSE06 elastic band in our DFT code (260 atoms): 2,642 s on 32 vCPUs (AMD EPYC).", "HSE06 single point with a search for lower states in our DFT code, 3 runs (260 atoms): 528 to 2,049 s each on 32 vCPUs (AMD EPYC, AMD EPYC 9755, Intel Xeon).", "HISS single point with a search for lower states in our DFT code, 3 runs (260 atoms): 731 to 1,086 s each on 32 vCPUs (AMD EPYC, Intel Xeon).", "HISS single point with a search for lower states in our DFT code (258 atoms): 60 s on one H200.", "RPBE single point with a search for lower states in our DFT code, 4 runs (258 to 260 atoms): 65 to 307 s each on 16 vCPUs (AMD EPYC, Intel Xeon).", "r²SCAN+rVV10 single point with a search for lower states in our DFT code, 4 runs (258 to 260 atoms): 100 to 353 s each on 16 vCPUs (AMD EPYC, Intel Xeon).", "r²SCAN displacements of hydrogen in our DFT code, 3 runs (260 atoms): 455 to 944 s each on 16 vCPUs (AMD EPYC, Intel Xeon)."]}